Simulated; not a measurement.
{"formula": "PbIn2I8", "space_group": "C2/m", "property": "effective masses", "method": {"name": "r²SCAN+rVV10 without spin–orbit coupling or phonons, as the bare bands' conductivity masses, averaged over each edge's carriers at 300 K", "program": "The DFT code and BoltzTraP2 26.3.1", "known_error": "In our tests against HSE06 with spin–orbit coupling, r²SCAN's mean masses were 8% off for the electrons of 12 semiconductors and 13% off for the holes of nine, which were mostly too light."}, "notes": ["A carrier's mass is the harmonic mean over directions.", "The distance to the next band is the least at one k-point, among the states within 0.1 eV of the edge.", "Spin–orbit coupling on its heavy atoms can change the masses markedly.", "Coordinates of k are in the reciprocal axes of the conventional cell.", "The remaining notes are on the crystal's structure and ground state.", "Without spin–orbit coupling, the gap in r²SCAN+rVV10 of a halide of Tl or Pb is typically about 10% too narrow.", "With spin–orbit coupling a gap in r²SCAN+rVV10 is usually too narrow, so it needn't be nearer the real one than the gap without."], "caution": "The crystal's structure or ground state is in some doubt; see the notes after the results.", "values": {"electron_mass_mₑ": 0.54, "electron_masses_by_direction_mₑ": {"along a": 0.34, "along b": 0.42, "normal to the ab plane": 3.9}, "electron_density_of_states_mass_mₑ": 0.75, "effective_density_of_conduction_states_at_300_K_per_cm3": 1.6e+19, "conduction_bottom_at": "Γ", "distance_to_the_next_conduction_band_eV": 0.34, "hole_mass_mₑ": 1.7, "hole_masses_by_direction_mₑ": {"along b": 1.2, "along [10−1]": 1.9, "at 24° from the normal to the ab plane": 2.6}, "hole_density_of_states_mass_mₑ": 2.6, "effective_density_of_valence_states_at_300_K_per_cm3": 1.1e+20, "valence_top_at": "near k = (1, 0.33, −0.5)", "distance_to_the_next_valence_band_eV": 0.0}, "structure": {"cell": {"a": 15.471, "b": 8.683, "c": 7.228, "beta": 93.08}, "sites": [["Pb", "2a", 0, 0, 0], ["In", "4i", 0.1791, 0, 0.616], ["I", "4i", 0.1842, 0, 0.2363], ["I", "4i", 0.3433, 0, 0.7577], ["I", "8j", 0.0853, 0.2498, 0.7353]], "relaxed_in": "r²SCAN+rVV10", "starting_structure": "a calculated one from the Open Quantum Materials Database"}, "ground_state": {"method": "r²SCAN+rVV10", "program": "dft", "energy_above_hull_meV_per_atom": 28, "magnetic_order": "none"}, "notes_on_the_results": {"notes": ["The remaining notes are on the crystal's structure and ground state.", "The crystal's relaxation moved far from the starting structure."]}, "run_times": {"this_property": ["r²SCAN+rVV10 single point with band energies, 6 runs (11 atoms, 24 k-points): from 10 s (bands at 37 k-points) to 50 s (bands at 253 k-points) on 16 vCPUs, summing to 3.0 min.", "r²SCAN+rVV10 single point with band energies (11 atoms, 24 k-points, bands at 1 k-point): 19 s on 4 vCPUs (Intel Xeon).", "BoltzTraP2, band interpolation and Boltzmann transport (11 atoms, 8 bands, 703 irreducible k-points): 21 s on 4 vCPUs (AMD EPYC).", "Together these used 50 vCPU-minutes."]}}